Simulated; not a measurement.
{"formula": "RhZnSn", "space_group": "P4/nmm", "property": "plasma frequency and Fermi velocity", "method": {"name": "r²SCAN", "program": "The DFT code and BoltzTraP2 26.3.1", "known_error": "In our tests on 28 metals, its plasma frequencies missed the measured ones by 13% in the median and were mostly too high, most of all in the magnets Fe and FeSn, at 1.7 and 2.6 times the measured."}, "notes": ["BoltzTraP2 interpolated the bands from 476 irreducible k-points. The sums over the Fermi surface are at 300 K, without spin–orbit coupling. The plasma frequency is Drude's, unscreened. All electrons are taken to have one mean free path λ, which isn't calculated. Correlations that make electrons heavier are left out."], "values": {"plasma_frequency_eV": 5.84, "rms_fermi_velocity_1e5_m_per_s": 7.35, "resistivity_times_mean_free_path_1e-16_ohm_m2": 11.0, "lowest_plasma_frequency_eV": 5.49, "highest_plasma_frequency_eV": 6.02, "resistivity_times_mean_free_path_along_best_axis_1e-16_ohm_m2": 10.4, "resistivity_times_mean_free_path_along_worst_axis_1e-16_ohm_m2": 12.6}, "structure": {"origin_choice": 2, "cell": {"a": 3.636, "c": 7.626}, "sites": [["Rh", "2c", 0.25, 0.25, 0.2578], ["Zn", "2a", 0.75, 0.25, 0], ["Sn", "2c", 0.25, 0.25, 0.6295]], "relaxed_in": "r²SCAN", "starting_structure": "a calculated one from the Alexandria database"}, "ground_state": {"method": "r²SCAN", "program": "dft", "energy_above_hull_meV_per_atom": 78, "magnetic_order": "none"}, "notes_on_the_results": {"notes": ["The plasma frequency is 6.02 eV in the ab plane and 5.49 along c, with a root mean square of 5.84. On their own k-mesh, these sums have 0.41 states per eV and atom at the Fermi level.", "The resistivity times λ is 10.4 × 10⁻¹⁶ Ω m² in the ab plane and 12.6 along c, with a harmonic mean of 11.0."]}, "run_times": {"this_property": ["r²SCAN single point with band energies, 4 runs (6 atoms, 432 k-points): from 14 s (bands at 84 k-points) to 27 s (bands at 320 k-points) on 4 vCPUs (AMD EPYC), summing to 85 s.", "r²SCAN single point with band energies (6 atoms, 432 k-points, bands at 476 k-points): 10 s on 16 vCPUs (AMD EPYC).", "BoltzTraP2, band interpolation and Boltzmann transport, 3 runs (6 atoms, 5 bands): from 16 s (84 irreducible k-points) to 18 s (476 irreducible k-points) on 4 vCPUs (AMD EPYC), summing to 52 s.", "Together these used 12 vCPU-minutes."]}}